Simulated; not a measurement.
{"formula": "C10H16Li4N2O10", "space_group": "P-1", "property": "relaxed structure and formation energy", "method": {"name": "r²SCAN+rVV10", "program": "dft", "known_error": "On molecular and organic crystals with hydrogen in our tests, none with a Hubbard U, it put 14 formation energies 0.1 eV per atom below their measured enthalpies, and made volumes 5% too small, on average. Its competing phases and elements may have used any of our builds. Put on one zero, their energies agreed within 0.13 meV per atom in nine of ten, but about one magnetic run in fifty ended in another state."}, "notes": ["DFT took every step of the relaxation. No distortion of lower symmetry was looked for, except any that an order of spins or orbitals brings, so the crystal may be unstable against one.", "The hull is built from a list of measured and predicted phases of these elements, in the same method. Most of those were relaxed by a learned potential and then loosely by DFT, which in a few left the potential's cell as it was.", "The formation energy leaves out zero-point energy, which matters with so much hydrogen.", "An organic compound can lie far above the hull and still keep, since its bonds change only over high barriers.", "The groups are judged by their atoms' distances, and leave out bonds to metals.", "A label such as Li1 counts that element's sites, in the structure's order.", "The formation energy is relative to bcc Li, graphite, O₂ molecules, N₂ molecules and H₂ molecules.", "Our list of phases has no other structure of this formula, so none was compared.", "The gap in r²SCAN+rVV10 is typically 20 to 30% too narrow, by our tests."], "caution": "Some of these results are doubtful; see the notes after them.", "structure": {"cell": {"a": 5.383, "b": 8.376, "c": 8.357, "alpha": 90.74, "beta": 92.82, "gamma": 111.86}, "sites": [["Li", "2i", 0.0876, 0.3043, 0.408], ["Li", "2i", 0.1112, 0.9143, 0.3583], ["C", "2i", 0.0388, 0.0968, 0.01], ["C", "2i", 0.0261, 0.4267, 0.736], ["C", "2i", 0.1561, 0.3676, 0.877], ["C", "2i", 0.3362, 0.0141, 0.7065], ["C", "2i", 0.379, 0.1716, 0.8142], ["O", "2i", 0.0522, 0.6709, 0.389], ["O", "2i", 0.0016, 0.5682, 0.7533], ["O", "2i", 0.1125, 0.9443, 0.6292], ["O", "2i", 0.4563, 0.3236, 0.4282], ["O", "2i", 0.4692, 0.0328, 0.3025], ["N", "2i", 0.1322, 0.1875, 0.8618], ["H", "2i", -0.0658, 0.6124, 0.014], ["H", "2i", 0.1346, 0.8744, 0.9577], ["H", "2i", 0.1932, 0.1468, 0.1088], ["H", "2i", 0.3661, 0.4571, 0.8886], ["H", "2i", 0.4866, 0.2817, 0.7425], ["H", "2i", 0.6164, 0.3759, 0.4978], ["H", "2i", 0.4847, 0.2243, 0.3794], ["H", "2i", 0.5146, 0.1733, 0.9178]], "relaxed_in": "r²SCAN+rVV10", "before_relaxation": {"source": "a measured one from the Crystallography Open Database", "space_group": "P-1", "cell": {"a": 5.436, "b": 8.494, "c": 8.539, "alpha": 94.5, "beta": 90.58, "gamma": 104.86}, "sites": [["Li", "2i", 0.0098, 0.3112, 0.4077], ["Li", "2i", 0.1254, 0.9191, 0.3549], ["C", "2i", 0.031, 0.0925, 0.0134], ["C", "2i", 0.0522, 0.4165, 0.7405], ["C", "2i", 0.1014, 0.346, 0.8919], ["C", "2i", 0.331, 0.0046, 0.697], ["C", "2i", 0.3451, 0.155, 0.8105], ["O", "2i", 0.0573, 0.682, 0.3715], ["O", "2i", 0.1188, 0.5683, 0.7391], ["O", "2i", 0.1206, 0.9385, 0.6269], ["O", "2i", 0.3752, 0.3349, 0.4037], ["O", "2i", 0.4685, 0.039, 0.3211], ["N", "2i", 0.0998, 0.172, 0.8669], ["H", "2i", 0.028, 0.6423, 0.034], ["H", "2i", 0.1154, 0.876, 0.9434], ["H", "2i", 0.1715, 0.1302, 0.0896], ["H", "2i", 0.2653, 0.4075, 0.9375], ["H", "2i", 0.426, 0.2517, 0.7586], ["H", "2i", 0.4402, 0.3709, 0.4946], ["H", "2i", 0.4423, 0.4035, 0.3391], ["H", "2i", 0.4529, 0.1507, 0.9004]]}}, "values": {"formation_energy_eV_per_atom": -0.857, "energy_above_hull_meV_per_atom": 122, "cohesive_energy_eV_per_atom": 4.64, "band_gap_eV": 4.85, "gap_is_direct": false, "least_direct_gap_eV": 4.9, "density_g_per_cm3": 1.67, "volume_Å3_per_atom": 8.31, "magnetic_order": "none", "covalent_groups_of_non_metals_per_formula_unit": {"C10H12N2O8": 1, "H2O": 2}, "dimensions_of_bonding": 3, "is_polar": false, "nearest_neighbours_Å": {"O–H": 0.97, "C–H": 1.09, "C–O": 1.25, "C–N": 1.46, "Li–O": 1.88}, "neighbours": {"Li1": "4 O (1 at 1.88, 2 at 1.93 and 1 at 1.97 Å) [LiO₄ tetrahedron, angles 98 to 117°]", "Li2": "4 O (3 at 1.90 to 1.98 and 1 at 2.27 Å) and 1 N at 2.17 Å [LiO₄N square pyramid]", "C1, C3 and C5": "2 H at 1.09 to 1.10 Å (106 to 107° apart), 1 N at 1.46 to 1.47 Å and 1 C at 1.52 Å (N–C–C 113 to 114°)", "C2 and C4": "2 O at 1.25 to 1.27 Å (125° apart) and 1 C at 1.52 Å", "O1": "1 C at 1.27 Å and 2 Li at 1.93 and 1.97 Å", "O2 and O5": "1 C at 1.25 Å and 1 Li at 1.88 to 1.90 Å", "O3": "1 C at 1.26 Å and 3 Li (1 at 1.97, 1 at 1.98 and 1 at 2.27 Å)", "O4": "2 H at 0.97 and 0.99 Å (102° apart) and 1 Li at 1.93 Å", "N": "3 C (1 at 1.46 and 2 at 1.47 Å) and 1 Li at 2.17 Å", "H1, H2, H3, H4, H5 and H8": "1 C at 1.09 to 1.10 Å", "H6": "1 O at 0.97 Å, facing 1 O at 2.14 Å (O–H···O 143°)", "H7": "1 O at 0.99 Å, facing 1 O at 1.69 Å (O–H···O 169°)"}, "shortest_distances_of_other_pairs_Å": {"Li–Li": 2.67}, "lowest_mixture_of_other_formulas": [{"formula": "NH3·H2O", "space_group": "Pbca", "share_of_atoms": 0.333, "formation_energy_eV_per_atom": -0.675}, {"formula": "Li2CO3", "space_group": "C2/c", "share_of_atoms": 0.286, "formation_energy_eV_per_atom": -2.05, "structure_is_from": "the Materials Project"}, {"formula": "C", "share_of_atoms": 0.179}, {"formula": "H2O", "space_group": "R-3", "share_of_atoms": 0.143, "formation_energy_eV_per_atom": -1.067, "structure_is_from": "the Materials Project"}, {"formula": "CH4", "space_group": "I-43m", "share_of_atoms": 0.059, "formation_energy_eV_per_atom": -0.258, "structure_is_from": "the Materials Project"}], "energy_above_that_mixture_meV_per_atom": 122}, "measured": ["The calculation began from the structure of COD 7020906 (Cheng et al., Dalton transactions, 2013, doi:10.1039/c2dt32424e).", "Measured: volume 9.04 Å³/atom (295 K, diffraction)."], "notes_on_the_results": {"notes": ["The crystal's relaxation moved far from the starting structure.", "Its volume ends 8% smaller than in the measured structure from which it began.", "Through its 4 O, Li1 shares an edge with 1 Li, and a corner with 1 Li (Li–O–Li 115°). Through its 4 O and 1 N, Li2 shares edges with 2 Li, and a corner with 1 Li (Li–O–Li 115°). That count leaves out C.", "No moments survive from a start with parallel spins.", "The band gap is indirect, from the zone-boundary point k = (0.5, 0, 0) to a point near k = (−0.19, 0.58, 0.49). The least direct gap lies at a point near k = (0.33, 0.17, −0.5). Here k is in the reciprocal axes of the conventional cell."]}, "run_times": {"relaxation_and_ground_state": ["The learned potential PET-MAD, first guess at the structure, which DFT may not use (42 atoms): 25 s on 4 vCPUs (Intel Xeon).", "r²SCAN+rVV10 single point, 4 runs (42 atoms): from 10 s (24 k-points, spin-polarised) to 15 s (126 k-points) on 16 vCPUs (AMD EPYC), summing to 50 s.", "r²SCAN+rVV10 relaxation, 4 runs (42 atoms): from 10 s (20 k-points, 2 steps) to 26 s (16 k-points, 20 steps) on 16 vCPUs (AMD EPYC), summing to 72 s.", "r²SCAN+rVV10 single point with band energies, 2 runs (42 atoms, 32 k-points): 13 s (bands at 74 k-points) and 19 s (bands at 132 k-points) on 16 vCPUs (AMD EPYC).", "Together these used 43 vCPU-minutes."]}}